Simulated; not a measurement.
{"formula": "C11H15Cl2NO6", "space_group": "P-1", "property": "spin–orbit splittings at the band edges", "method": {"name": "r²SCAN with spin–orbit coupling", "program": "dft", "known_error": "In our tests on 11 semiconductors with no atom heavier than tellurium, r²SCAN's split-off energies were typically 5% under the measured ones (in Carrier and Wei, arXiv:cond-mat/0403409), while its gaps are usually too narrow, and its spin splittings have had only one test against measurement (Sakano et al., arXiv:1205.3005)."}, "notes": ["The bands, and so the gap, were made self-consistent with spin–orbit coupling, with no atom moved.", "The crystal has an inversion, which with time reversal keeps every level twofold, so no band's spins are split.", "Coordinates of k are in the reciprocal axes of the conventional cell."], "caution": "The crystal's structure or ground state is in some doubt; see the notes after the results.", "structure": {"cell": {"a": 8.997, "b": 9.291, "c": 9.863, "alpha": 109.26, "beta": 106.96, "gamma": 110.44}, "sites": [["C", "2i", 0.0129, 0.1466, 0.2339], ["C", "2i", 0.205, 0.7593, 0.2309], ["C", "2i", 0.2617, 0.672, 0.302], ["C", "2i", 0.296, 0.5809, 0.7245], ["C", "2i", 0.2991, 0.6893, 0.8794], ["C", "2i", 0.3291, 0.9116, 0.2381], ["C", "2i", 0.3907, 0.3297, 0.1094], ["C", "2i", 0.4055, 0.2284, 0.9636], ["C", "2i", 0.4204, 0.1267, 0.609], ["C", "2i", 0.4567, 0.7275, 0.3859], ["C", "2i", 0.4694, 0.0263, 0.6741], ["H", "2i", 0.0149, 0.0232, 0.1947], ["H", "2i", 0.0532, 0.8447, 0.8727], ["H", "2i", 0.0596, 0.848, 0.6943], ["H", "2i", 0.1666, 0.6329, 0.8712], ["H", "2i", 0.2013, 0.4653, 0.3326], ["H", "2i", 0.2126, 0.5855, 0.6225], ["H", "2i", 0.2685, 0.2783, 0.4063], ["H", "2i", 0.2501, 0.4452, 0.6995], ["H", "2i", 0.2576, 0.2643, 0.098], ["H", "2i", 0.3425, 0.8242, 0.9002], ["H", "2i", 0.3202, 0.2256, 0.8572], ["H", "2i", 0.3624, 0.0925, 0.9397], ["H", "2i", 0.4255, 0.4623, 0.1289], ["H", "2i", 0.4864, 0.5787, 0.6447], ["H", "2i", 0.4768, 0.2206, 0.2477], ["O", "2i", 0.1479, 0.5347, 0.2975], ["O", "2i", 0.1915, 0.2911, 0.3233], ["O", "2i", 0.2866, 0.9964, 0.1774], ["O", "2i", 0.3653, 0.8929, 0.668], ["O", "2i", 0.4164, 0.6911, 0.0139], ["O", "2i", 0.4948, 0.6365, 0.4456], ["N", "2i", 0.4817, 0.6557, 0.7439], ["Cl", "2i", 0.0204, 0.3153, 0.8723], ["Cl", "2i", 0.1974, 0.0695, 0.524]], "relaxed_in": "r²SCAN+rVV10", "starting_structure": "a measured one from the Crystallography Open Database"}, "values": {"r²SCAN_gap_without_the_coupling_eV": 1.6, "r²SCAN_gap_with_the_coupling_eV": 1.6, "valence_top_at": "zone-boundary point k = (0.5, 0, 0)", "conduction_bottom_at": "zone-boundary point k = (0.5, 0, 0)", "valence_spin_splitting_meV": 0, "valence_spin_splitting_coefficient_α_eV_Å": 0, "conduction_spin_splitting_meV": 0, "conduction_spin_splitting_coefficient_α_eV_Å": 0}, "ground_state": {"method": "r²SCAN+rVV10", "program": "dft", "energy_above_hull_meV_per_atom": 274, "magnetic_order": "none"}, "notes_on_the_results": {"notes": ["Without the coupling, neither edge is a threefold level that lies clear of the other bands, so no split-off energy is given.", "The remaining notes are on the crystal's structure and ground state.", "In our tests on crystals of molecules, so narrow a gap in r²SCAN+rVV10 was typically 25 to 40% narrower than HSE06's, which may itself be too narrow."]}, "run_times": {"this_property": ["r²SCAN single point, 2 runs (70 atoms): 11 s (18 k-points) and 26 s (80 k-points) on 16 vCPUs (Intel Xeon).", "r²SCAN single point with band energies, 2 runs (70 atoms, 18 k-points): 32 s (bands at 62 k-points) and 42 s (bands at 81 k-points) on 16 vCPUs (Intel Xeon).", "r²SCAN+SOC single point with band energies (70 atoms, 18 k-points, with a search for the band edges over many further k-points): 2.5 min on 16 vCPUs (Intel Xeon).", "Together these used 70 vCPU-minutes."]}}